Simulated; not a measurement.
{"film": "amorphous In–Ga–Zn oxide (In:Ga:Zn = 3:2:1)", "defect": "an oxygen vacancy", "method": "Plane-wave PAW DFT in VASP 6.6.1, with the potentials In_d, Ga_d_GW, Zn, O and H, at 450 eV, in a periodic amorphous cell of about 72 metal atoms, made self-consistent at the one k-point (¼, ¼, ¼). Each run begins with a rough one in PBEsol, which in a charged cell gives a BRMIX warning, as it starts from neutral atoms. Every run is a single point at a structure that r²SCAN relaxed in our DFT code, in a cell that a learned potential had quenched. A defect's structure is a minimum from a search about one site. It needn't be the lowest there, nor its charge the stable one. The cell has one defect for about 100 O, and a uniform background cancels any charge. Its O are matched to the perfect film's by the least movement, which also names any vacant site, and a distance from the defect is from the nearest of that site and its H. The O K edge is the absorption of X-rays by one O's 1s electron, in the dipole approximation, as the mean of three polarisations. The cell is made self-consistent, without spin, with a whole 1s electron or half of one taken from that O and from the cell, in the meta-GGA r²SCAN or LAK. With that density held, the empty levels are found at four special k-points. A line's energy is its level, plus the cost in total energy of the whole hole in the same functional, plus one constant for each method, which puts crystalline ZnO's highest peak at 537.6 eV, the median of seven published spectra, which span 1.1 eV. Lines are Gaussians, 1 eV wide at half height, and there are no vibrations or excitations of a second electron. Everything is for 528 to 548 eV. The edge is where the cross-section first reaches 0.25 Mb, the mean energy is weighted by it, and a peak is a maximum that stands out by 3% of the highest. An initial-state shift is the depth of r²SCAN's 1s level with no hole, less the mean in the perfect cell. For that, the levels of the half of the atoms that lie furthest from the defect are aligned with the perfect cell's. The O is the hydroxyl's, or at a vacancy the one within 4 Å whose level the vacancy changes most, up or down. It's compared with the O at the same site of the perfect film. A film's spectrum would be the mean over all its O. The initial-state shifts aren't corrected for the charged defect's periodic images or background. In, Ga and Zn count as bonded to O within 2.65, 2.35 and 2.5 Å, and to H within 2.45, 2.2 and 2.25, and H to O within 1.3.", "film's_making": "The film is modelled by 8 cubic, periodic and stoichiometric cells of 174 atoms, with no surface and no hydrogen of their own. A learned potential cooled each from a melt, at 10 K/ps from 1,900 to 700 K, at no pressure. r²SCAN relaxed the cells to zero pressure, though a cube keeps a shear stress of about 1 GPa, and aged them: it put a vacancy (neutral, and +2) or a proton at each O, or a hydride beside each metal atom, relaxed, undid that and relaxed again, and kept any form that was over 0.04 eV lower with no O–O or metal–metal bond. A wider search can still find lower ones. A sputtered or ALD film isn't made so, and its structure may differ.", "known_errors": "At three sites in r²SCAN with a whole hole, a 3×3×3 mesh in place of the four k-points changed the cross-section by 1% on average, and moved the edge and peaks by at most 0.1 eV, though a faint peak can come or go. No larger cell was tried, and no second code has repeated a spectrum.", "lab_check": "Six measured peaks of crystalline β-Ga₂O₃, In₂O₃ and Mg(OH)₂ were compared with our nearest ones. On the scale that we had fixed beforehand, from the highest peaks of ZnO and MgO, r²SCAN's with a whole hole were 1.0 eV off on average, or 30% of the peaks' spacing, which misses our bar of 15%. That matched different peaks of MgO, so after seeing the spectra we set the scale here on ZnO alone. On it the miss is 0.5 eV (15%) with a whole hole in either functional, which is no fresh test. Half a hole does as well on the oxides, but gives no separate first peak in the hydroxide. The heights weren't checked, and we found no measured spectrum of a film like these or of a defect.", "series": "O K edges: oxygen vacancies in amorphous In–Ga–Zn oxide (In:Ga:Zn = 3:2:1)", "cell": {"name": "cell 2, site 113, from a later search", "atoms_with_no_defect": "In36 Ga24 Zn12 O102", "side_Å": 13.08, "film's_density_g/cm³": 6.15}, "charge": "+2", "metals_about_the_vacant_site_in_the_perfect_film": "In2GaZn", "atoms_within_4_Å_of_the_defect_or_described_below,_by_their_numbers_in_this_cell,_xyz_in_Å": "the vacant site: 0.00 0.00 0.00; O 114: -0.17 -0.25 -1.71; In 2: 1.20 -1.69 -0.88; In 4: -2.10 -0.61 0.58; O 96: 0.54 2.24 0.02; Ga 48: 0.38 1.50 -1.73; Zn 71: 1.42 1.17 1.54; O 104: -0.71 -2.27 0.33; O 123: 2.43 0.03 0.40; O 130: -1.64 -0.21 2.59; O 98: -2.89 -0.12 -1.24; O 90: 2.13 1.17 -2.28; O 168: 1.93 -2.83 0.74; Ga 36: -0.99 3.41 0.45; Ga 56: 3.32 0.98 -0.94; In 19: -1.82 -0.64 -3.06; O 128: -2.43 2.66 -0.38; O 83: 1.25 -1.43 3.17; O 111: 0.86 1.67 3.21; In 30: 0.35 -3.07 2.09; O 134: -0.67 2.57 -2.77; O 146: 0.38 -3.24 -2.03; O 165: 2.82 -1.51 -2.23; Ga 53: -1.16 -3.57 -1.05", "about_this_form": ["A wider search in r²SCAN has since found a lower form at this site and charge.", "The film doesn't go back once this defect is undone, so its changes include a lasting rearrangement."], "O": "atom 123", "is": "the most changed O within 4 Å", "neighbours_(and_how_many_O_each_metal_has)": "Ga at 1.87 Å (4 O), Zn at 1.91 Å (3 O), In at 2.18 Å (5 O), In at 2.48 Å (6 O)", "from_the_defect_Å": 2.47, "in_the_perfect_film": "Ga at 1.82 Å (4 O), Zn at 1.97 Å (4 O), In at 2.07 Å (5 O)", "moved_from_there_Å": 0.3, "initial-state_shift_in_r²SCAN_eV": 1.41, "of_which_the_change_from_the_perfect_film_eV": 1.02, "absorption_in_the_perfect_film": {"cross-section_in_Mb_at_every_0.5_eV_from_528_eV": {"r²SCAN, whole hole": "0.00 0.00 0.00 0.00 0.00 0.00 0.02 0.06 0.13 0.25 0.48 0.75 0.91 1.04 1.15 1.15 0.97 0.83 0.83 0.83 0.82 0.76 0.68 0.63 0.57 0.48 0.37 0.32 0.30 0.33 0.36 0.35 0.33 0.30 0.32 0.32 0.29 0.27 0.27 0.29 0.31", "r²SCAN, half a hole": "0.00 0.00 0.00 0.00 0.00 0.01 0.04 0.09 0.16 0.27 0.43 0.61 0.76 0.86 1.01 1.12 1.08 1.03 1.03 1.09 1.13 1.07 0.95 0.86 0.75 0.60 0.48 0.41 0.42 0.46 0.47 0.43 0.39 0.39 0.38 0.35 0.32 0.32 0.32 0.32 0.35", "LAK, whole hole": "0.00 0.00 0.00 0.00 0.00 0.00 0.02 0.06 0.13 0.26 0.49 0.77 0.92 1.05 1.15 1.12 0.92 0.78 0.78 0.80 0.79 0.73 0.66 0.61 0.55 0.45 0.35 0.30 0.28 0.31 0.35 0.35 0.32 0.29 0.31 0.31 0.28 0.27 0.27 0.28 0.30"}, "peaks_in_eV_(and_Mb)": {"r²SCAN, whole hole": "535.2 (1.17), 543.1 (0.36)", "r²SCAN, half a hole": "535.6 (1.13), 537.9 (1.13), 542.7 (0.47)", "LAK, whole hole": "535.2 (1.16), 543.2 (0.35)"}, "edge_eV": {"r²SCAN, whole hole": 532.5, "r²SCAN, half a hole": 532.42, "LAK, whole hole": 532.48}, "mean_energy_eV": {"r²SCAN, whole hole": 538.37, "r²SCAN, half a hole": 538.73, "LAK, whole hole": 538.32}}, "absorption_with_the_defect": {"cross-section_in_Mb_at_every_0.5_eV_from_528_eV": {"r²SCAN, whole hole": "0.00 0.00 0.00 0.00 0.00 0.00 0.00 0.02 0.06 0.19 0.48 0.85 1.23 1.47 1.48 1.25 0.86 0.61 0.58 0.61 0.67 0.73 0.65 0.54 0.49 0.48 0.44 0.39 0.33 0.30 0.32 0.33 0.35 0.34 0.32 0.34 0.36 0.35 0.33 0.33 0.33", "r²SCAN, half a hole": "0.00 0.00 0.00 0.00 0.00 0.00 0.01 0.03 0.10 0.25 0.44 0.68 1.01 1.34 1.50 1.41 1.11 0.89 0.84 0.82 0.91 0.94 0.83 0.72 0.69 0.65 0.56 0.46 0.40 0.39 0.41 0.42 0.40 0.36 0.38 0.41 0.40 0.38 0.38 0.38 0.38", "LAK, whole hole": "0.00 0.00 0.00 0.00 0.00 0.00 0.00 0.02 0.08 0.23 0.53 0.87 1.23 1.45 1.43 1.16 0.79 0.57 0.55 0.58 0.65 0.70 0.62 0.51 0.47 0.46 0.44 0.38 0.32 0.29 0.31 0.33 0.34 0.32 0.30 0.32 0.35 0.34 0.33 0.32 0.33"}, "peaks_in_eV_(and_Mb)": {"r²SCAN, whole hole": "534.7 (1.50), 538.4 (0.73)", "r²SCAN, half a hole": "535.0 (1.50), 538.3 (0.95)", "LAK, whole hole": "534.7 (1.47), 538.4 (0.70)"}, "edge_eV": {"r²SCAN, whole hole": 532.62, "r²SCAN, half a hole": 532.5, "LAK, whole hole": 532.54}, "mean_energy_eV": {"r²SCAN, whole hole": 538.36, "r²SCAN, half a hole": 538.63, "LAK, whole hole": 538.31}}, "change_from_the_perfect_film_eV": {"edge": {"r²SCAN, whole hole": 0.12, "r²SCAN, half a hole": 0.08, "LAK, whole hole": 0.06}, "mean energy": {"r²SCAN, whole hole": 0.0, "r²SCAN, half a hole": -0.09, "LAK, whole hole": 0.0}}, "run_times": ["r²SCAN ground state, with core levels and field gradients, in VASP, 2 runs (173 to 174 atoms): 671 to 763 s each on 16 vCPUs (AMD EPYC, Intel Xeon).", "r²SCAN single point with a core hole, and its absorption at that density, in VASP, 2 runs (173 to 174 atoms): 2,700 to 2,776 s each on 16 vCPUs (AMD EPYC).", "r²SCAN single point with half a core hole, and its absorption at that density, in VASP, 2 runs (173 to 174 atoms): 2,304 to 2,652 s each on 16 vCPUs (AMD EPYC, Intel Xeon).", "LAK single point with a core hole, and its absorption at that density, in VASP, 2 runs (173 to 174 atoms): 2,558 to 2,731 s each on 16 vCPUs (Intel Xeon).", "LAK ground state, with core levels and field gradients, in VASP, 2 runs (173 to 174 atoms): 831 to 882 s each on 16 vCPUs (AMD EPYC, Intel Xeon)."]}